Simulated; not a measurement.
{"material": "amorphous SiO₂/largely crystalline HfO₂ with an oxide layer of 75% Ba and 25% Po", "family": "dipole layers between amorphous silica and largely crystalline hafnia", "design": {"dopant": "Ba", "codopant": "Po", "share": 25}, "added_cations_1e14_per_cm2": {"Ba": 5.44, "Po": 1.81}, "method": "Learned potentials made this structure. NEP89 quenched the two films, and PET-MAD relaxed them, and then, with every mass set to 25 u, melted the middle of the stack at 5000 K, held it at 3200 K for 4.5 ps, cooled it to 1400 K in 9 ps and then to 100 K, and relaxed it. r²SCAN at 500 eV (PAW, Γ point, dipole correction) then relaxed it for up to 12 steps, towards 0.12 eV/Å. Atoms tagged 0 stayed where the potentials put them, and those tagged 2 moved as one body. The undoped stacks' and crystalline oxides' values were calculated beforehand in the DFT code, with the same PAW files. A threshold shift is the vacuum step of a blank, which is the same stack with a layer of HfO₂, less this stack's.", "check_against_measurements": "This method missed its check: for six elements, differences between mean shifts were 0.32 V off, where 0.25 was allowed and predicting no change gives 0.44. That supports a large change's direction, and not its size. The other quantities are unchecked. No measured shift was compared for Ba. No measured shift was compared for Po.", "limits": "There is no silicon channel, gate metal or fixed charge, and the layer was put at the interface by hand. The potentials have no explicit long-range electrostatics. PET-MAD's energies favour large dipoles more than r²SCAN's do, so it probably exaggerates differences between layers. The slab's free faces can set its gap. The melt's height is fixed by an assumed volume for each oxide, which the added thickness mostly repeats.", "note": "This is one small glass. Its step scatters from glass to glass by 0.6 to 1.2 V, depending on the layer, so only the mean of many is a prediction. A state's shares are as the DFT code divides it among the atoms, and another division would give other shares.", "zero_of_the_shifts": "The blank only adds HfO₂ to HfO₂, which should shift nothing, yet its vacuum step lies 0.26 ± 0.05 V from that of the stack with no layer, for an unknown cause. So the zero of these shifts is unsure by about that much, and those from the blank were mostly more negative than the measured ones.", "threshold_shift_of_all_cells_V": {"mean": -1.208, "standard_error": 0.083, "cells": 128, "mean_from_the_stack_with_no_layer": -0.944}, "r2SCAN": {"vacuum_step_hafnia_less_silica_eV": -2.045, "slab_gap_eV": 2.654, "highest_filled_state_shares": {"O": 0.94, "Si": 0.06, "Hf": 0.0, "Ba": 0.0, "Po": 0.0}, "lowest_empty_state_shares": {"O": 0.5, "Si": 0.02, "Hf": 0.04, "Ba": 0.02, "Po": 0.42}, "threshold_shift_V": 0.205, "largest_force_left_eV_per_angstrom": 0.102, "dopants": {"Ba": {"effective_coordination_number": 5.68, "oxygen_bond_angstrom": 2.724, "share_of_its_oxygens_on_Si": 0.39, "share_of_its_oxygens_on_Hf": 0.68}, "Po": {"effective_coordination_number": 3.04, "oxygen_bond_angstrom": 2.038, "share_of_its_oxygens_on_Si": 0.57, "share_of_its_oxygens_on_Hf": 0.29}}, "Si_O_Si_bridges": 43, "oxygens_on_one_Si": 11, "O_O_bonds": 0}, "structure_from_the_learned_potentials": {"cell_angstrom": [10.5, 10.5, 30.0], "elements": "O Si O Si O O Si Si O Si O Si O O O O Si O O O O Si Si O O O Si O O O O O Si O O O O Si O O O O Si O O Si Si Si O O O Si O O Si O O O O O O Si Si O O O O O Si Si Si Si O Hf O O Hf O O O Hf Hf O O O Hf O Hf O Hf O O Hf O O O O Hf O O O O O Hf Hf O O Hf Hf O O Hf Hf O Hf O O Hf O O O O O O O O Hf O Hf O Hf O O O O O O Hf O O O Hf Hf Hf Ba O O O O Po Ba O Ba O O O O Ba Ba O Ba Po", "tags": "001110000111110001010111100110010101011101101011111100110110000000000011112222222112121111212222121111112121222222222121111222211122121211112111111111111111111111", "positions_angstrom": [[10.264, 2.8, 5.561], [2.263, 7.018, 7.106], [6.324, 4.061, 14.485], [2.139, 6.762, 17.224], [1.836, 6.129, 11.039], [3.798, 2.827, 8.35], [10.419, 5.594, 7.601], [8.931, 3.667, 6.07], [3.517, 6.931, 6.102], [7.549, 3.94, 13.415], [5.984, 3.166, 9.717], [4.377, 3.162, 9.834], [8.46, 8.03, 13.286], [6.428, 8.729, 10.506], [2.628, 7.058, 8.686], [5.298, 7.05, 7.926], [6.586, 6.3, 8.519], [0.982, 9.23, 13.499], [7.691, 7.498, 8.584], [8.805, 6.826, 10.882], [1.378, 5.684, 6.922], [1.447, 9.713, 12.044], [5.709, 7.289, 10.889], [8.594, 3.25, 10.007], [0.376, 0.112, 11.195], [4.754, 1.205, 6.409], [3.985, 2.627, 6.746], [9.414, 1.176, 9.34], [2.502, 0.209, 18.79], [5.816, 10.239, 8.38], [1.142, 0.468, 6.191], [6.21, 5.996, 10.049], [9.658, 3.0, 8.631], [6.392, 6.994, 12.335], [2.437, 2.69, 6.198], [2.606, 0.35, 12.412], [10.167, 6.987, 8.378], [8.061, 6.802, 12.328], [3.74, 4.56, 10.335], [2.373, 8.253, 17.768], [7.506, 3.908, 5.284], [1.936, 8.642, 10.934], [5.975, 10.212, 9.963], [3.308, 9.922, 7.501], [5.399, 1.37, 16.094], [5.055, 7.336, 6.339], [10.319, 10.421, 9.619], [9.064, 7.581, 9.431], [7.176, 3.039, 12.118], [6.919, 0.905, 10.573], [9.377, 9.098, 9.76], [2.575, 4.722, 11.471], [1.452, 8.335, 6.598], [1.031, 9.946, 8.598], [2.619, 7.332, 10.287], [4.005, 2.202, 11.101], [5.306, 8.948, 6.116], [4.498, 10.284, 10.634], [8.283, 5.351, 13.04], [5.923, 6.235, 5.474], [10.247, 4.506, 8.783], [1.723, 9.815, 7.176], [6.281, 4.722, 6.045], [6.855, 5.044, 7.534], [4.933, 3.802, 6.117], [8.547, 2.899, 7.453], [9.44, 5.187, 6.38], [0.447, 2.175, 8.046], [0.943, 2.064, 6.477], [4.836, 10.209, 7.074], [4.058, 0.776, 11.832], [7.252, 2.568, 10.537], [0.424, 9.805, 17.273], [1.009, 9.29, 19.224], [0.657, 6.387, 24.653], [0.652, 8.829, 24.714], [9.406, 2.441, 24.292], [2.402, 6.436, 22.694], [4.152, 6.386, 24.651], [2.404, 1.188, 22.71], [2.403, 7.682, 24.283], [7.013, 2.425, 15.678], [7.926, 7.456, 20.393], [9.403, 9.161, 22.901], [0.759, 6.668, 16.342], [5.906, 2.441, 24.292], [0.488, 1.856, 16.088], [6.04, 1.279, 20.558], [7.508, 5.057, 21.052], [2.251, 6.419, 20.454], [5.9, 6.44, 22.694], [7.888, 2.319, 20.234], [0.656, 5.023, 23.176], [2.404, 3.906, 22.895], [7.654, 8.829, 24.716], [0.654, 3.585, 24.711], [0.306, 7.444, 19.835], [9.403, 7.684, 24.285], [7.639, 10.386, 21.076], [5.568, 8.204, 19.811], [8.033, 1.058, 16.954], [6.054, 5.579, 18.785], [4.334, 0.19, 20.906], [9.428, 6.081, 20.479], [4.154, 10.275, 23.192], [0.65, 10.45, 21.015], [9.406, 6.436, 22.697], [9.961, 1.004, 17.468], [7.655, 10.277, 23.195], [5.905, 3.911, 22.897], [7.655, 1.143, 24.669], [2.404, 2.438, 24.292], [0.654, 10.275, 23.193], [9.408, 3.907, 22.893], [7.657, 5.023, 23.174], [0.657, 1.142, 24.669], [4.152, 8.827, 24.713], [9.413, 1.008, 20.6], [4.155, 1.141, 24.668], [5.887, 8.804, 14.956], [4.073, 5.567, 20.971], [10.432, 2.007, 19.145], [9.347, 10.027, 19.192], [5.905, 9.165, 22.905], [7.657, 3.586, 24.707], [5.904, 1.192, 22.71], [5.903, 7.683, 24.283], [5.405, 2.918, 19.737], [7.508, 9.063, 19.341], [2.249, 5.743, 18.504], [4.154, 5.022, 23.176], [2.403, 9.161, 22.902], [9.029, 4.935, 18.957], [9.405, 1.188, 22.711], [2.728, 8.346, 20.249], [7.652, 6.388, 24.647], [4.62, 9.343, 17.204], [4.084, 9.488, 19.152], [0.727, 5.144, 21.064], [6.112, 0.086, 18.867], [4.153, 3.584, 24.708], [7.188, 3.938, 19.135], [6.333, 10.124, 16.59], [5.932, 6.418, 20.562], [10.131, 4.308, 16.682], [1.09, 4.428, 14.571], [4.134, 7.418, 10.879], [7.532, 8.624, 17.393], [3.229, 6.287, 16.003], [6.637, 9.669, 13.286], [9.756, 8.624, 15.323], [8.579, 3.071, 14.362], [0.221, 2.227, 13.032], [3.328, 5.147, 12.932], [5.058, 0.639, 13.114], [7.556, 0.302, 14.684], [1.542, 3.568, 11.634], [5.871, 6.288, 16.256], [2.744, 0.144, 15.928], [7.334, 3.713, 17.133], [2.49, 2.285, 20.311], [2.008, 6.097, 14.201]]}, "structure_after_r2SCAN": {"cell_angstrom": [10.5, 10.5, 30.0], "elements": "O Si O Si O O Si Si O Si O Si O O O O Si O O O O Si Si O O O Si O O O O O Si O O O O Si O O O O Si O O Si Si Si O O O Si O O Si O O O O O O Si Si O O O O O Si Si Si Si O Hf O O Hf O O O Hf Hf O O O Hf O Hf O Hf O O Hf O O O O Hf O O O O O Hf Hf O O Hf Hf O O Hf Hf O Hf O O Hf O O O O O O O O Hf O Hf O Hf O O O O O O Hf O O O Hf Hf Hf Ba O O O O Po Ba O Ba O O O O Ba Ba O Ba Po", "tags": "001110000111110001010111100110010101011101101011111100110110000000000011112222222112121111212222121111112121222222222121111222211122121211112111111111111111111111", "positions_angstrom": [[10.264, 2.8, 5.561], [2.263, 7.018, 7.106], [6.398, 4.056, 14.411], [2.39, 6.725, 16.951], [1.913, 6.132, 11.086], [3.798, 2.827, 8.35], [10.419, 5.594, 7.601], [8.931, 3.667, 6.07], [3.517, 6.931, 6.102], [7.578, 3.968, 13.295], [6.037, 3.124, 9.595], [4.44, 3.167, 9.791], [8.529, 8.101, 13.188], [6.434, 8.73, 10.485], [2.628, 7.058, 8.686], [5.298, 7.05, 7.926], [6.586, 6.3, 8.519], [1.183, 9.076, 13.427], [7.691, 7.498, 8.584], [8.833, 6.807, 10.846], [1.378, 5.684, 6.922], [1.516, 9.699, 11.991], [5.74, 7.286, 10.884], [8.636, 3.24, 10.021], [0.374, 0.058, 11.204], [4.754, 1.205, 6.409], [3.985, 2.627, 6.746], [9.412, 1.16, 9.347], [2.899, 0.218, 18.474], [5.816, 10.239, 8.38], [1.142, 0.468, 6.191], [6.234, 5.99, 10.051], [9.658, 3.0, 8.631], [6.432, 7.028, 12.327], [2.437, 2.69, 6.198], [2.617, 0.399, 12.349], [10.167, 6.987, 8.378], [8.104, 6.842, 12.289], [3.842, 4.595, 10.247], [2.612, 8.241, 17.412], [7.506, 3.908, 5.284], [2.001, 8.664, 10.855], [5.981, 10.21, 9.949], [3.308, 9.922, 7.501], [5.635, 1.356, 16.011], [5.055, 7.336, 6.339], [10.317, 10.408, 9.614], [9.07, 7.583, 9.41], [7.102, 3.09, 12.029], [6.931, 0.893, 10.575], [9.372, 9.093, 9.758], [2.632, 4.651, 11.339], [1.452, 8.335, 6.598], [1.031, 9.946, 8.598], [2.666, 7.327, 10.274], [4.12, 2.239, 11.103], [5.306, 8.948, 6.116], [4.502, 10.29, 10.61], [8.298, 5.4, 13.006], [5.923, 6.235, 5.474], [10.247, 4.506, 8.783], [1.723, 9.815, 7.176], [6.281, 4.722, 6.045], [6.855, 5.044, 7.534], [4.933, 3.802, 6.117], [8.547, 2.899, 7.453], [9.44, 5.187, 6.38], [0.447, 2.175, 8.046], [0.943, 2.064, 6.477], [4.836, 10.209, 7.074], [4.096, 0.797, 11.804], [7.269, 2.558, 10.482], [0.764, 9.868, 16.922], [1.395, 9.317, 18.869], [1.082, 6.457, 24.357], [1.077, 8.899, 24.418], [9.832, 2.511, 23.996], [2.828, 6.506, 22.398], [4.577, 6.456, 24.355], [2.829, 1.259, 22.414], [2.828, 7.752, 23.987], [7.219, 2.427, 15.533], [8.358, 7.497, 20.091], [9.828, 9.231, 22.605], [0.955, 6.615, 16.194], [6.331, 2.511, 23.996], [0.773, 1.928, 15.708], [6.47, 1.351, 20.274], [7.928, 5.114, 20.768], [2.668, 6.454, 20.166], [6.325, 6.51, 22.398], [8.302, 2.377, 19.958], [1.081, 5.094, 22.88], [2.829, 3.977, 22.599], [8.08, 8.899, 24.42], [1.079, 3.656, 24.415], [0.722, 7.484, 19.549], [9.829, 7.755, 23.989], [8.069, 10.443, 20.786], [5.993, 8.294, 19.628], [8.364, 1.105, 16.727], [6.441, 5.645, 18.524], [4.732, 0.294, 20.646], [9.857, 6.12, 20.177], [4.579, 10.346, 22.896], [1.062, 10.506, 20.71], [9.832, 6.507, 22.401], [10.314, 1.062, 17.127], [8.08, 10.347, 22.899], [6.33, 3.982, 22.601], [8.08, 1.214, 24.373], [2.83, 2.509, 23.996], [1.079, 10.346, 22.897], [9.833, 3.977, 22.597], [8.082, 5.093, 22.878], [1.082, 1.212, 24.373], [4.577, 8.897, 24.417], [9.844, 1.051, 20.285], [4.58, 1.211, 24.372], [6.041, 8.844, 14.755], [4.493, 5.623, 20.686], [10.836, 2.039, 18.802], [9.756, 10.066, 18.887], [6.33, 9.235, 22.609], [8.083, 3.656, 24.411], [6.33, 1.263, 22.414], [6.328, 7.753, 23.987], [5.804, 2.973, 19.466], [7.917, 9.112, 19.092], [2.661, 5.75, 18.241], [4.579, 5.093, 22.88], [2.828, 9.232, 22.606], [9.431, 4.987, 18.656], [9.83, 1.258, 22.415], [3.131, 8.376, 19.924], [8.077, 6.459, 24.351], [4.981, 9.242, 17.046], [4.491, 9.557, 18.971], [1.145, 5.182, 20.772], [6.502, 0.133, 18.607], [4.578, 3.654, 24.412], [7.586, 4.008, 18.891], [6.621, 10.123, 16.404], [6.352, 6.487, 20.288], [10.344, 4.32, 16.322], [0.824, 4.862, 14.016], [4.165, 7.404, 10.906], [7.899, 8.661, 17.143], [3.395, 6.223, 15.686], [6.786, 9.747, 13.144], [9.923, 8.461, 15.254], [8.669, 3.083, 14.143], [0.312, 2.311, 12.842], [3.36, 4.934, 12.837], [5.069, 0.569, 13.09], [7.732, 0.354, 14.504], [1.606, 3.486, 11.279], [6.004, 6.292, 16.023], [3.085, 0.015, 15.619], [7.675, 3.752, 16.913], [2.904, 2.34, 19.982], [2.183, 6.228, 13.863]]}, "run_times": ["melt and quench of 2 cells with the learned potential PET-MAD, 64 runs (162 atoms): 1,970 to 12,846 s each on 4 vCPUs (AMD EPYC, Intel Xeon).", "r²SCAN relaxation, 128 runs (162 atoms): 371 to 2,532 s each on 16 vCPUs (AMD EPYC, Intel Xeon).", "HSE06 single point, 4 runs (162 atoms): 584 to 1,464 s each on 16 vCPUs (AMD EPYC, Intel Xeon)."]}